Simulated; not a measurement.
{"formula": "Li13Si4", "space_group": "Pbam", "property": "plasma frequency and Fermi velocity", "method": {"name": "r²SCAN", "program": "The DFT code and BoltzTraP2 26.3.1", "known_error": "In our tests on 28 metals, its plasma frequencies missed the measured ones by 13% in the median and were mostly too high, most of all in the magnets Fe and FeSn, at 1.7 and 2.6 times the measured."}, "notes": ["BoltzTraP2 interpolated the bands from 204 irreducible k-points. The sums over the Fermi surface are at 300 K, without spin–orbit coupling. The plasma frequency is Drude's, unscreened. All electrons are taken to have one mean free path λ, which isn't calculated. Correlations that make electrons heavier are left out."], "values": {"plasma_frequency_eV": 2.17, "rms_fermi_velocity_1e5_m_per_s": 4.91, "resistivity_times_mean_free_path_1e-16_ohm_m2": 55.0, "lowest_plasma_frequency_eV": 1.15, "highest_plasma_frequency_eV": 3.11, "resistivity_times_mean_free_path_along_best_axis_1e-16_ohm_m2": 28.9, "resistivity_times_mean_free_path_along_worst_axis_1e-16_ohm_m2": 158}, "structure": {"cell": {"a": 7.918, "b": 15.099, "c": 4.436}, "sites": [["Li", "2a", 0, 0, 0], ["Li", "4g", 0.0963, 0.3041, 0], ["Li", "4g", 0.1506, 0.4726, 0], ["Li", "4g", 0.2291, 0.6517, 0], ["Li", "4h", 0.0924, 0.7446, 0.5], ["Li", "4h", 0.0943, 0.1069, 0.5], ["Li", "4h", 0.2418, 0.905, 0.5], ["Si", "4g", 0.0835, 0.8403, 0], ["Si", "4h", 0.0737, 0.5682, 0.5]], "relaxed_in": "r²SCAN", "starting_structure": "a measured one from the Crystallography Open Database"}, "ground_state": {"method": "r²SCAN", "program": "dft", "energy_above_hull_meV_per_atom": 0, "magnetic_order": "none"}, "notes_on_the_results": {"notes": ["The plasma frequency is 3.11 eV along c, 1.78 along a and 1.15 along b, with a root mean square of 2.17. On their own k-mesh, these sums have 0.12 states per eV and atom at the Fermi level.", "The resistivity times λ is 28.9 × 10⁻¹⁶ Ω m² along c, 73.9 along a and 158 along b, with a harmonic mean of 55.0."]}, "run_times": {"this_property": ["r²SCAN single point with band energies, 5 runs (34 atoms, 84 k-points): from 14 s (bands at 40 k-points) to 34 s (bands at 320 k-points) on 16 vCPUs (AMD EPYC), summing to 1.8 min.", "BoltzTraP2, band interpolation and Boltzmann transport, 3 runs (34 atoms, 10 bands): from 2 s (40 irreducible k-points) to 3 s (204 irreducible k-points) on 4 vCPUs (AMD EPYC), summing to 8 s.", "Together these used 29 vCPU-minutes."]}}